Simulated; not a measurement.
{"formula": "Sr4Pb3SnTe8", "space_group": "R-3m", "property": "Mössbauer parameters", "of": {"nucleus": "119Sn"}, "method": {"name": "r²SCAN+rVV10", "program": "dft", "known_error": "In our tests its isomer shifts missed 27 measured ones by 0.12 mm/s on average, and its splittings were typically a quarter off, and too large for tin(II)."}, "notes": ["The parameters are for atoms at rest. Velocities are for the γ ray of 23.87 keV. The splitting has the sign of eQVzz, for the excited level's tabulated quadrupole moment Q of −132 mb (Stone, IAEA, INDC(NDS)-0833, 2021).", "The isomer shift is against CaSnO₃ or SnO₂, from the density at the nucleus by a straight line that is fitted to the measured shifts of 27 sites. How well it ranks similar crystals hasn't been tested.", "Spin–orbit coupling is left out, which can move the gradients at and beside Pb, Sn and Te. In our tests it moved some heavy elements' by next to nothing, and Bi's in Bi₂Se₃ by over half.", "The remaining notes are on the crystal's structure and ground state.", "Without spin–orbit coupling, the gap in r²SCAN+rVV10 of a compound of Pb, Bi or Po can be far wider than the real one, as it is in PbTe and Bi₂Te₃.", "With spin–orbit coupling a gap in r²SCAN+rVV10 is usually too narrow, so it needn't be nearer the real one than the gap without."], "values": {"sites": {"Sn": {"isomer_shift_mm_per_s": 3.84, "quadrupole_splitting_mm_per_s": -0.09, "Vzz_1e21_V_per_m2": 1.04, "asymmetry": 0, "Vzz_axis": "along c"}}}, "structure": {"cell": {"a": 9.286, "c": 22.883}, "sites": [["Sr", "3a", 0, 0, 0], ["Sr", "9e", 0.5, 0, 0], ["Pb", "9d", 0.5, 0, 0.5], ["Sn", "3b", 0, 0, 0.5], ["Te", "6c", 0, 0, 0.2483], ["Te", "18h", 0.1651, 0.8349, 0.581]], "relaxed_in": "r²SCAN+rVV10", "starting_structure": "a calculated one from the Alexandria database"}, "ground_state": {"method": "r²SCAN+rVV10", "program": "dft", "energy_above_hull_meV_per_atom": 36, "magnetic_order": "none"}, "notes_on_the_results": {"notes": ["By Löwdin's projections, Sn's valence shell holds 1.94 s and 1.75 p electrons, of which the p orbital along the axis of Vzz holds 0.57 electrons, and the two across it 0.59 each on average. These counts move charge from anions to cations, so they compare only between sites with like neighbours, and to about 0.03 electron. In our tests an imbalance of under 0.2 electron followed the gradient poorly. In a few test crystals an s electron was worth about +3.6 mm/s of shift, and a p electron −0.4."]}, "run_times": {"this_property": ["r²SCAN+rVV10 single point with electric field gradients (16 atoms, 4×4×4 k-mesh): 53 s on 4 vCPUs (Intel Xeon).", "r²SCAN+rVV10 single point (16 atoms, 4×4×4 k-mesh): 80 s on 4 vCPUs (Intel Xeon).", "Together these used 8.9 vCPU-minutes."]}}